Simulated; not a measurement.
{"formula": "LiSr2TaN3F", "space_group": "Pbca", "property": "refractive index and optical absorption", "method": {"name": "r²SCAN by independent particles, moved to HSE06's gap, without excitons, local fields, phonons or spin–orbit coupling", "program": "dft", "known_error": "In our tests on 54 crystals with direct gaps over 1.2 eV, it missed the refractive index measured below the gap by 3% on average, while Abbe numbers were about a quarter too high, and absorption near the edge was often only half the measured."}, "notes": ["The onsets share the error of HSE06's gap. We have no test on such crystals, and in our tests on other compounds of early transition metals HSE06 was usually wider than the measured gap, mostly an edge of absorption, by 0.4 to 1.0 eV.", "The remaining notes are on the crystal's structure and ground state.", "The gap in r²SCAN is typically 20 to 30% too narrow, by our tests."], "values": {"refractive_index_at_long_wavelengths": 2.14, "electronic_permittivity": 4.59, "refractive_index_at_589_nm": 2.22, "refractive_index_at_589_nm_by_polarisation": {"along a": 2.19, "along b": 2.23, "along c": 2.22}, "birefringence_at_long_wavelengths": 0.041, "birefringence_at_589_nm": 0.043, "abbe_number": 21, "onset_of_direct_absorption_at_1_per_μm_eV": 4.14, "onset_above_band_gap_eV": 0.04, "onset_of_direct_absorption_at_10_per_μm_eV": 4.35, "direct_absorption_at_589_nm_per_μm": 0, "efficiency_of_an_ideal_solar_cell_0.5_μm_thick_by_direct_absorption_percent": 0.0}, "structure": {"cell": {"a": 5.626, "b": 15.869, "c": 10.747}, "sites": [["Li", "8c", 0.2064, 0.0219, 0.1657], ["Sr", "8c", 0.2047, 0.0854, 0.4497], ["Sr", "8c", 0.2184, 0.2149, 0.1311], ["Ta", "8c", 0.1642, 0.1339, 0.8447], ["N", "8c", 0.1778, 0.611, 0.6805], ["N", "8c", 0.1906, 0.249, 0.3818], ["N", "8c", 0.2488, 0.5754, 0.994], ["F", "8c", 0.0431, 0.5825, 0.2552]], "relaxed_in": "r²SCAN", "starting_structure": "a calculated one from the Materials Project"}, "ground_state": {"method": "r²SCAN", "program": "dft", "energy_above_hull_meV_per_atom": 0, "magnetic_order": "none"}, "notes_on_the_results": {"notes": ["Every transition is moved up by 0.70 eV, which makes the least direct gap 4.12 eV, as in HSE06. That is also its band gap, to within 0.02 eV.", "The transition across r²SCAN's least direct gap, at Γ, is weak: its Kane energy 2|p|²/m is 0.14 eV, as a mean over polarisations (0.42 along a, 0.00 along b and 0.00 along c). That is summed over the 2 transitions within about 0.03 eV of the lowest. The first transition at that point whose mean Kane energy is 1 eV or more lies 0.55 eV higher.", "The polarisations' onsets lie close together: their spread, from where one reaches 1 per μm to where all do, is 0.05 eV.", "Up to 11 eV, the mean ε₂, smoothed by 0.1 eV, has peaks of 5.7 at 5.4 eV and 5.4 at 7.7 eV."]}, "run_times": {"this_property": ["HSE06 single point with band energies (64 atoms, 6 k-points, bands at 7 k-points): 97 s on 32 vCPUs (AMD EPYC).", "r²SCAN single point with independent-particle optics (64 atoms, 24 k-points, 12-point k-mesh for the optics, 551 bands, k·p interpolation between the k-points): 1.9 min on 16 vCPUs (AMD EPYC).", "r²SCAN single point with independent-particle optics (64 atoms, 24 k-points, 1 k-point for the optics, 222 empty bands): 62 s on 16 vCPUs (AMD EPYC).", "Together these used 98 vCPU-minutes."]}}